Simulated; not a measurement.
{"formula": "ScFe3Co8Ga4", "space_group": "R-3m", "property": "Bader charges", "method": {"name": "r²SCAN, with Bader's analysis of the density", "program": "our DFT code", "known_error": "In our tests on over 100 crystals, our DFT code's and VASP's mean charges of an element differed by 0.01 e in the median, and by about 0.3 e at most, in perchlorates, where our DFT code's match a calculation with all the electrons."}, "notes": ["Sites are numbered by element in the order of the structure's list, and are given only where an element's atoms differ by 0.05 e or more.", "A Bader charge is not an oxidation state: in a salt it's usually smaller, and in an alloy it also counts how the atoms share the space.", "Our own script averages the atoms' charges, and gives any maximum of the density on a bond between two like atoms of a non-metal or metalloid to those atoms.", "Electrons between the atoms, as in an electride, count as an atom's unless the density has a maximum there.", "The remaining notes are on the crystal's structure and ground state.", "r²SCAN puts the magnetic metals Cr, Fe and Co too low in energy beside many of their compounds, so one that has been made can seem unstable, most of all where that element is among its competing phases.", "r²SCAN can give a metal moments that are too large, or that the real one lacks, and can choose the wrong order."], "structure": {"cell": {"a": 4.049, "c": 39.923}, "sites": [["Sc", "3a", 0, 0, 0], ["Fe", "3b", 0, 0, 0.5], ["Fe", "6c", 0, 0, 0.2485], ["Co", "6c", 0, 0, 0.0654], ["Co", "6c", 0, 0, 0.1872], ["Co", "6c", 0, 0, 0.3095], ["Co", "6c", 0, 0, 0.4388], ["Ga", "6c", 0, 0, 0.1261], ["Ga", "6c", 0, 0, 0.3768]], "relaxed_in": "r²SCAN", "starting_structure": "a calculated one from the Materials Project"}, "values": {"mean_charges_e": {"Sc": 1.43, "Fe": 0.35, "Co": -0.38, "Ga": 0.14}, "charges_of_unlike_sites_e": {"Co1": -0.36, "Co2": -0.28, "Co3": -0.6, "Co4": -0.27, "Ga1": 0.23, "Ga2": 0.05}, "mean_basin_volumes_Å3": {"Sc": 9.2, "Fe": 10.7, "Co": 12.4, "Ga": 12.1}}, "ground_state": {"method": "r²SCAN", "program": "our DFT code", "energy_above_hull_meV_per_atom": 35, "magnetic_order": "ferromagnetic"}, "run_times": {"this_property": ["Our DFT code, r²SCAN single point with Bader charges (16 atoms, 1,352 k-points, spin-polarised): 2.2 min on 16 vCPUs (AMD EPYC)."]}}